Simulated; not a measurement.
{"formula": "LaSe2", "space_group": "P2_1/c", "property": "effective masses", "method": {"name": "r²SCAN+rVV10 without spin–orbit coupling or phonons, as the bare bands' conductivity masses, averaged over each edge's carriers at 300 K", "program": "The DFT code and BoltzTraP2 26.3.1", "known_error": "In our tests against HSE06 with spin–orbit coupling, r²SCAN's mean masses were 8% off for the electrons of 12 semiconductors and 13% off for the holes of nine, which were mostly too light."}, "notes": ["A carrier's mass is the harmonic mean over directions.", "The distance to the next band is the least at one k-point, among the states within 0.1 eV of the edge.", "Spin–orbit coupling splits a degenerate valence top, and can make the holes' density-of-states mass lighter.", "Coordinates of k are in the reciprocal axes of the conventional cell."], "caution": "Some of these results are doubtful; see the notes after them.", "structure": {"cell": {"a": 8.584, "b": 4.263, "c": 8.514, "beta": 90.14}, "sites": [["La", "4e", 0.2235, 0.221, 0.3727], ["Se", "4e", 0.1344, 0.7417, 0.1253], ["Se", "4e", 0.4978, 0.6762, 0.384]], "relaxed_in": "r²SCAN+rVV10", "starting_structure": "a calculated one from the Materials Project"}, "values": {"electron_mass_mₑ": 0.41, "electron_masses_by_direction_mₑ": {"along b": 0.36, "at 2° from the normal to the ab plane": 0.36, "at 2° from a": 0.61}, "electron_density_of_states_mass_mₑ": 0.41, "effective_density_of_conduction_states_at_300_K_per_cm3": 6.7e+18, "conduction_bottom_at": "Γ", "distance_to_the_next_conduction_band_eV": 0.76, "hole_mass_mₑ": 0.24, "hole_masses_by_direction_mₑ": {"along c": 0.13, "along b": 0.22, "along a": 19}, "hole_density_of_states_mass_mₑ": 1.9, "effective_density_of_valence_states_at_300_K_per_cm3": 6.4e+19, "valence_top_at": "zone-boundary point k = (0.5, 0.5, −0.5)", "distance_to_the_next_valence_band_eV": 0.0}, "ground_state": {"method": "r²SCAN+rVV10", "program": "dft", "energy_above_hull_meV_per_atom": 0, "magnetic_order": "none"}, "notes_on_the_results": {"notes": ["Two bands meet at the valence top.", "A check of the slopes at some points suggests that the interpolation makes the holes about 7% too light.", "The remaining notes are on the crystal's structure and ground state.", "In r²SCAN+rVV10, a gap as narrow as this crystal's is often half the real one, or less."]}, "run_times": {"this_property": ["r²SCAN+rVV10 single point with band energies, 6 runs (12 atoms, 72 k-points): from 13 s (bands at 54 k-points) to 46 s (bands at 278 k-points) on 16 vCPUs (AMD EPYC), summing to 2.9 min.", "r²SCAN+rVV10 single point with band energies (12 atoms, 72 k-points, bands at 1 k-point): 15 s on 4 vCPUs (AMD EPYC).", "BoltzTraP2, band interpolation and Boltzmann transport (12 atoms, 3 bands, 820 irreducible k-points): 22 s on 4 vCPUs (Intel Xeon).", "Together these used 49 vCPU-minutes."]}}